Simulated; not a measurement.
{"formula": "Ba2CaAuO6", "space_group": "Fm-3m", "property": "band gap", "method": {"name": "HSE06, without phonons or spin–orbit coupling", "program": "The DFT code, with its own PAW data", "known_error": "We have no test on such magnets, and in our tests on 44 magnetic insulators of 3d metals HSE06 missed the measured gap by 0.7 eV on average."}, "notes": ["HSE06 with spin–orbit coupling isn't set up here for magnets.", "Spin–orbit coupling, which is left out, may change this gap.", "The remaining notes are on the crystal's structure and ground state.", "Without a U, r²SCAN can turn an insulating oxide or halide with moments into a metal.", "r²SCAN can give a metal moments that are too large, or that the real one lacks, and can choose the wrong order."], "caution": "Some of these results are doubtful; see the notes after them.", "structure": {"cell": {"a": 8.414}, "sites": [["Ba", "8c", 0.25, 0.25, 0.25], ["Ca", "4a", 0, 0, 0], ["Au", "4b", 0.5, 0.5, 0.5], ["O", "24e", 0.2656, 0, 0]], "relaxed_in": "r²SCAN", "starting_structure": "a calculated one from the Alexandria database"}, "values": {"band_gap_eV": 0.17, "gap_type": null, "least_direct_gap_eV": null, "band_gap_with_spin_orbit_eV": null, "sizes_of_the_largest_moments_within_atomic_spheres_μB": {"O": 0.54, "Au": 0.12}}, "ground_state": {"method": "r²SCAN", "program": "dft", "energy_above_hull_meV_per_atom": 75, "band_gap_eV": 0.0, "band_gap_with_spin_orbit_eV": 0.0, "magnetic_order": "ferromagnetic"}, "notes_on_the_results": {"notes": ["By itself the majority spin has a gap of 3.11 eV, and the minority spin one of 0.17.", "The band edges were sought over the whole zone, but the least direct gap wasn't.", "HSE06's state is the lowest that the DFT code found in a search among other orbitals, spin states and valences, in the ground state's cell and magnetic order.", "It lies 9.7 meV per atom below the state that HSE06 reaches without a search, which has no gap.", "Atoms of O whose moments are alike in size in r²SCAN, at about 0.13 μB, have from 0.00 to 0.54 μB in it.", "Its electrons have less symmetry than the structure, which wasn't relaxed in that state.", "A distortion would probably widen the gap.", "The search can miss a lower state, and doesn't try orders of the charges or orbitals that need a larger cell.", "The gap is from a k-mesh of 125 points, and changes by under 1% on one of 343.", "HSE06's run for the gap ends with other moments than the ground state's: the moment on one O goes from 0.13 to 0.54 μB."]}, "run_times": {"this_property": ["HSE06 single point (10 atoms, 5×5×5 k-mesh, spin-polarised): 46 s on 16 vCPUs (Intel Xeon).", "HSE06 search for a lower state of the electrons (10 atoms, 5×5×5 k-mesh, spin-polarised): 34 min on 16 vCPUs (Intel Xeon).", "HSE06 single point with a search for the band edges (10 atoms, 5×5×5 k-mesh, spin-polarised): 82 s on 16 vCPUs (Intel Xeon).", "HSE06 single point with a search for the band edges, on a denser k-mesh (10 atoms, 7×7×7 k-mesh, spin-polarised): 4.4 min on 16 vCPUs (Intel Xeon).", "Together these used 11 vCPU-hours."]}}